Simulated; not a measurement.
{"formula": "Sr2NBr", "space_group": "R-3m", "property": "infrared spectrum", "method": {"name": "r²SCAN, from the harmonic vibrations at Γ and the Born charges", "program": "dft", "known_error": "In our tests of r²SCAN on 200 measured infrared and Raman lines of 41 crystals, half of the frequencies were within 1.6% and nine in ten within 7%, soft ones worst, but no intensity was compared with a measurement."}, "notes": ["By symmetry, the optical modes are A1g + Eg, seen in Raman spectra alone; and 2A2u + 2Eu, seen in infrared spectra alone.", "Only a few kinds of bond are examined in naming a mode's motion, so it may also stretch others.", "The lines are at their harmonic, transverse frequencies. Stability away from Γ wasn't calculated. Intensities are areas, averaged over directions and for a mole of the formula as it's written. A relative one has the largest as 100, and is null where symmetry forbids the line. Brackets give the direction of the field that is absorbed. Only the main shares of the kinetic energy are given.", "The remaining notes are on the crystal's structure and ground state.", "The gap in r²SCAN is typically 20 to 30% too narrow, by our tests."], "structure": {"cell": {"a": 3.932, "c": 21.985}, "sites": [["Sr", "6c", 0, 0, 0.2728], ["N", "3a", 0, 0, 0], ["Br", "3b", 0, 0, 0.5]], "relaxed_in": "r²SCAN", "starting_structure": "a measured one from the Crystallography Open Database"}, "values": {"infrared_active_lines": 4, "strongest_line_cm-1": 245, "its_intensity_km_per_mol": 1824, "total_intensity_km_per_mol": 2407, "highest_polar_longitudinal_frequency_cm-1": 439, "lines": [{"frequency_cm-1": 81, "symmetry": "Eu (⊥ c)", "relative_intensity": 5, "raman_active": false, "kinetic_energy": "Br 70%, Sr 29%"}, {"frequency_cm-1": 107, "symmetry": "Eg", "relative_intensity": null, "raman_active": true, "kinetic_energy": "Sr 100%"}, {"frequency_cm-1": 124, "symmetry": "A2u (∥ c)", "relative_intensity": 5, "raman_active": false, "kinetic_energy": "Br 70%, Sr 30%"}, {"frequency_cm-1": 200, "symmetry": "A1g", "relative_intensity": null, "raman_active": true, "kinetic_energy": "Sr 100%"}, {"frequency_cm-1": 245, "symmetry": "Eu (⊥ c)", "relative_intensity": 100, "raman_active": false, "kinetic_energy": "N 94%", "motion": "stretches Sr–N"}, {"frequency_cm-1": 378, "symmetry": "A2u (∥ c)", "relative_intensity": 22, "raman_active": false, "kinetic_energy": "N 95%", "motion": "stretches Sr–N"}]}, "ground_state": {"method": "r²SCAN", "program": "dft", "energy_above_hull_meV_per_atom": 0, "magnetic_order": "none"}, "notes_on_the_results": {"notes": ["The Born charges, as means over directions and each element's atoms, are 2.23 for Sr, −3.05 for N and −1.41 for Br. A line's dipole needn't follow from the mean Born charges, since their principal values run from −3.43 to −2.28 for N and from −1.81 to −1.21 for Br."]}, "run_times": {"this_property": ["r²SCAN DFPT Γ-point phonons, permittivity and Born charges with their ground state (4 atoms, 196 k-points, further k-points of its own for the field's response): 25 s on 4 vCPUs (AMD EPYC)."]}}